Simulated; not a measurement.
{"material": "amorphous SiO₂/largely crystalline HfO₂ with an oxide layer of 75% Ta and 25% Nb", "family": "dipole layers between amorphous silica and largely crystalline hafnia", "design": {"dopant": "Ta", "codopant": "Nb", "share": 25}, "added_cations_1e14_per_cm2": {"Nb": 1.81, "Ta": 5.44}, "method": "Learned potentials made this structure. NEP89 quenched the two films, and PET-MAD relaxed them, and then, with every mass set to 25 u, melted the middle of the stack at 5000 K, held it at 3200 K for 4.5 ps, cooled it to 1400 K in 9 ps and then to 100 K, and relaxed it. r²SCAN at 500 eV (PAW, Γ point, dipole correction) then relaxed it for up to 12 steps, towards 0.12 eV/Å. Atoms tagged 0 stayed where the potentials put them, and those tagged 2 moved as one body. The undoped stacks' and crystalline oxides' values were calculated beforehand in the DFT code, with the same PAW files. A threshold shift is the vacuum step of a blank, which is the same stack with a layer of HfO₂, less this stack's.", "check_against_measurements": "This method missed its check: for six elements, differences between mean shifts were 0.32 V off, where 0.25 was allowed and predicting no change gives 0.44. That supports a large change's direction, and not its size. The other quantities are unchecked. No measured shift was compared for Nb.", "limits": "There is no silicon channel, gate metal or fixed charge, and the layer was put at the interface by hand. The potentials have no explicit long-range electrostatics. PET-MAD's energies favour large dipoles more than r²SCAN's do, so it probably exaggerates differences between layers. The slab's free faces can set its gap. The melt's height is fixed by an assumed volume for each oxide, which the added thickness mostly repeats.", "note": "This is one small glass. Its step scatters from glass to glass by 0.6 to 1.2 V, depending on the layer, so only the mean of many is a prediction. A state's shares are as the DFT code divides it among the atoms, and another division would give other shares.", "zero_of_the_shifts": "The blank only adds HfO₂ to HfO₂, which should shift nothing, yet its vacuum step lies 0.26 ± 0.05 V from that of the stack with no layer, for an unknown cause. So the zero of these shifts is unsure by about that much, and those from the blank were mostly more negative than the measured ones. This layer's mean shift is negative from the blank and positive from the stack with no layer, so the calculation doesn't show which way it moves a threshold.", "threshold_shift_of_all_cells_V": {"mean": -0.196, "standard_error": 0.076, "cells": 127, "mean_from_the_stack_with_no_layer": 0.067}, "r2SCAN": {"vacuum_step_hafnia_less_silica_eV": -1.763, "slab_gap_eV": 3.539, "highest_filled_state_shares": {"O": 0.96, "Si": 0.01, "Hf": 0.02, "Ta": 0.02, "Nb": 0.0}, "lowest_empty_state_shares": {"O": 0.32, "Si": 0.0, "Hf": 0.03, "Ta": 0.09, "Nb": 0.56}, "threshold_shift_V": 0.171, "largest_force_left_eV_per_angstrom": 0.098, "dopants": {"Nb": {"effective_coordination_number": 4.97, "oxygen_bond_angstrom": 1.952, "share_of_its_oxygens_on_Si": 0.18, "share_of_its_oxygens_on_Hf": 0.64}, "Ta": {"effective_coordination_number": 4.97, "oxygen_bond_angstrom": 1.929, "share_of_its_oxygens_on_Si": 0.14, "share_of_its_oxygens_on_Hf": 0.64}}, "Si_O_Si_bridges": 45, "oxygens_on_one_Si": 6, "O_O_bonds": 0}, "structure_from_the_learned_potentials": {"cell_angstrom": [10.5, 10.5, 30.0], "elements": "O O O Si O O Si O O Si Si Si O O Si Si O Si O Si O Si Si Si O O Si O Si O O O Si Si O O Si O O Si O O Si O O O O O O O O O O Si O Si Si O O Si O O O O O O O O Si O O O O O O O Hf Hf Hf Hf Hf Hf O Hf O Hf O O O O Hf O Hf O O O Hf O O Hf O O O O O O Hf Hf O O O O Hf Hf O O O O O O O O O O Hf O O O O O Hf Hf Hf Hf O Hf O Hf O O O O O Hf O Ta O O O Nb O O O Ta O O O Ta O O Ta O O Nb O Ta O O O O Ta O", "tags": "1001000010000011101111011111001000101000010000101111001100011000011101012112222121111112122211222211221111112121212121112122212122112222121212211111111111111111111111111111", "positions_angstrom": [[2.949, 1.884, 12.488], [1.394, 6.51, 7.589], [8.62, 4.161, 5.332], [0.482, 6.728, 11.24], [8.257, 10.079, 8.872], [5.277, 7.773, 5.804], [3.845, 8.242, 6.372], [9.301, 0.424, 6.77], [4.896, 8.311, 10.313], [4.896, 7.31, 9.082], [1.675, 0.043, 8.958], [8.517, 4.153, 8.46], [9.757, 8.275, 7.503], [2.667, 0.768, 7.921], [8.112, 10.248, 10.475], [7.304, 2.398, 11.12], [6.183, 1.991, 12.237], [6.628, 7.547, 6.658], [4.277, 5.935, 9.699], [3.409, 0.964, 11.237], [4.15, 1.849, 10.094], [5.865, 6.682, 12.929], [4.367, 3.67, 6.375], [5.414, 9.221, 11.531], [8.933, 9.203, 11.375], [9.818, 5.688, 11.816], [8.316, 5.18, 11.385], [0.496, 8.005, 12.228], [2.022, 5.938, 6.207], [6.277, 7.185, 8.225], [6.568, 10.092, 10.85], [3.202, 4.806, 6.24], [3.911, 0.792, 6.91], [8.727, 9.536, 7.421], [6.518, 2.695, 9.721], [3.847, 7.892, 7.976], [9.784, 8.972, 12.743], [3.892, 2.138, 5.952], [4.679, 3.568, 7.964], [0.535, 7.675, 8.31], [0.061, 2.708, 6.501], [8.062, 3.645, 11.831], [7.195, 4.681, 6.002], [7.486, 8.92, 6.59], [1.434, 8.998, 8.554], [0.747, 5.16, 5.49], [0.588, 6.424, 14.741], [3.81, 9.864, 6.129], [0.022, 7.115, 9.736], [8.437, 1.267, 10.927], [5.959, 8.32, 12.773], [5.222, 0.694, 15.119], [7.202, 4.192, 7.54], [10.064, 4.243, 6.152], [7.12, 6.076, 12.033], [3.539, 5.68, 11.137], [5.148, 2.332, 8.893], [7.341, 6.294, 5.941], [0.371, 0.977, 8.756], [3.175, 3.438, 12.94], [2.187, 0.196, 10.478], [2.702, 7.331, 5.617], [9.688, 4.899, 7.603], [8.979, 2.593, 8.577], [5.714, 4.137, 5.524], [1.988, 6.155, 11.14], [3.59, 4.123, 11.514], [8.276, 5.06, 9.768], [9.943, 1.676, 7.625], [4.403, 6.405, 12.286], [5.21, 1.019, 7.906], [4.278, 10.277, 11.95], [10.021, 0.822, 24.668], [3.2, 0.596, 17.427], [4.022, 9.132, 18.935], [1.272, 3.215, 22.652], [3.024, 4.632, 23.133], [1.271, 1.969, 24.24], [8.277, 7.214, 24.243], [9.831, 5.858, 18.958], [6.524, 4.633, 23.133], [8.43, 3.028, 20.517], [4.348, 3.582, 14.077], [8.098, 8.142, 20.543], [6.386, 4.855, 17.126], [2.12, 2.463, 17.145], [1.308, 4.024, 16.181], [8.283, 8.463, 22.661], [8.504, 1.519, 19.053], [1.273, 5.742, 22.853], [10.024, 9.878, 23.146], [1.275, 8.464, 22.66], [1.318, 2.965, 20.511], [8.002, 6.722, 19.039], [10.027, 8.51, 24.622], [3.023, 8.512, 24.616], [8.273, 1.967, 24.238], [3.021, 3.265, 24.608], [6.446, 9.652, 20.772], [8.016, 3.361, 16.824], [10.022, 3.263, 24.613], [4.772, 0.494, 22.849], [10.052, 9.573, 21.069], [1.246, 1.444, 18.845], [6.7, 4.347, 20.904], [9.902, 7.099, 20.599], [4.67, 8.101, 20.524], [3.064, 5.477, 19.299], [4.775, 5.746, 22.845], [4.715, 4.086, 19.187], [6.52, 3.263, 24.604], [2.999, 6.971, 20.827], [3.021, 9.88, 23.142], [6.37, 5.494, 19.209], [3.028, 6.069, 24.661], [4.816, 1.052, 19.316], [8.275, 0.49, 22.854], [10.102, 4.37, 20.79], [10.137, 1.786, 20.855], [2.925, 4.327, 21.022], [3.022, 0.824, 24.664], [6.731, 3.193, 15.175], [1.27, 0.492, 22.855], [4.77, 3.22, 22.65], [6.522, 9.881, 23.141], [8.369, 9.586, 19.098], [6.524, 6.07, 24.66], [4.738, 6.625, 18.999], [8.278, 3.215, 22.652], [8.275, 5.743, 22.849], [10.1, 0.267, 19.48], [4.815, 2.736, 20.592], [4.771, 1.97, 24.234], [4.776, 7.216, 24.24], [10.023, 6.068, 24.665], [10.024, 4.63, 23.138], [2.964, 1.711, 20.695], [1.274, 7.215, 24.244], [6.103, 10.121, 17.65], [6.526, 8.512, 24.613], [2.982, 9.575, 21.087], [4.774, 8.468, 22.657], [6.52, 0.823, 24.662], [1.238, 8.019, 20.569], [1.8, 3.879, 18.737], [2.956, 0.092, 19.384], [8.485, 4.178, 18.724], [5.8, 6.057, 14.43], [3.748, 5.506, 16.57], [5.011, 1.088, 16.967], [6.683, 1.833, 20.692], [10.332, 10.346, 13.37], [1.287, 6.508, 19.053], [6.853, 0.438, 19.207], [1.824, 4.152, 13.469], [6.478, 2.077, 17.74], [1.255, 1.354, 15.747], [0.355, 4.444, 14.716], [6.399, 7.06, 20.836], [1.262, 9.468, 19.141], [6.435, 1.718, 14.085], [4.086, 2.843, 16.663], [9.701, 6.881, 17.186], [5.028, 4.726, 15.685], [9.114, 1.735, 16.431], [10.106, 1.019, 14.93], [7.982, 0.847, 14.226], [10.178, 2.696, 14.08], [10.428, 9.44, 15.891], [8.972, 8.126, 13.931], [9.972, 7.715, 15.541], [9.172, 4.542, 15.704]]}, "structure_after_r2SCAN": {"cell_angstrom": [10.5, 10.5, 30.0], "elements": "O O O Si O O Si O O Si Si Si O O Si Si O Si O Si O Si Si Si O O Si O Si O O O Si Si O O Si O O Si O O Si O O O O O O O O O O Si O Si Si O O Si O O O O O O O O Si O O O O O O O Hf Hf Hf Hf Hf Hf O Hf O Hf O O O O Hf O Hf O O O Hf O O Hf O O O O O O Hf Hf O O O O Hf Hf O O O O O O O O O O Hf O O O O O Hf Hf Hf Hf O Hf O Hf O O O O O Hf O Ta O O O Nb O O O Ta O O O Ta O O Ta O O Nb O Ta O O O O Ta O", "tags": "1001000010000011101111011111001000101000010000101111001100011000011101012112222121111112122211222211221111112121212121112122212122112222121212211111111111111111111111111111", "positions_angstrom": [[2.997, 1.875, 12.468], [1.394, 6.51, 7.589], [8.62, 4.161, 5.332], [0.54, 6.649, 11.184], [8.257, 10.079, 8.872], [5.277, 7.773, 5.804], [3.845, 8.242, 6.372], [9.301, 0.424, 6.77], [4.911, 8.303, 10.317], [4.896, 7.31, 9.082], [1.675, 0.043, 8.958], [8.517, 4.153, 8.46], [9.757, 8.275, 7.503], [2.667, 0.768, 7.921], [8.157, 10.23, 10.47], [7.324, 2.393, 11.058], [6.185, 1.97, 12.145], [6.628, 7.547, 6.658], [4.32, 5.917, 9.663], [3.434, 0.93, 11.227], [4.179, 1.809, 10.089], [5.882, 6.647, 12.909], [4.367, 3.67, 6.375], [5.439, 9.19, 11.543], [9.049, 9.194, 11.308], [9.864, 5.638, 11.807], [8.345, 5.162, 11.383], [0.617, 7.946, 12.136], [2.022, 5.938, 6.207], [6.277, 7.185, 8.225], [6.638, 10.03, 10.914], [3.202, 4.806, 6.24], [3.911, 0.792, 6.91], [8.727, 9.536, 7.421], [6.538, 2.711, 9.675], [3.847, 7.892, 7.976], [9.932, 8.941, 12.642], [3.892, 2.138, 5.952], [4.679, 3.568, 7.964], [0.535, 7.675, 8.31], [0.061, 2.708, 6.501], [8.076, 3.623, 11.813], [7.195, 4.681, 6.002], [7.486, 8.92, 6.59], [1.434, 8.998, 8.554], [0.747, 5.16, 5.49], [0.848, 6.433, 14.607], [3.81, 9.864, 6.129], [0.028, 7.06, 9.712], [8.456, 1.261, 10.89], [5.96, 8.281, 12.788], [5.477, 0.574, 14.952], [7.202, 4.192, 7.54], [10.064, 4.243, 6.152], [7.159, 6.065, 12.035], [3.595, 5.628, 11.088], [5.148, 2.332, 8.893], [7.341, 6.294, 5.941], [0.371, 0.977, 8.756], [3.308, 3.425, 12.846], [2.193, 0.186, 10.479], [2.702, 7.331, 5.617], [9.688, 4.899, 7.603], [8.979, 2.593, 8.577], [5.714, 4.137, 5.524], [2.029, 6.043, 11.059], [3.757, 4.069, 11.417], [8.282, 5.059, 9.77], [9.943, 1.676, 7.625], [4.424, 6.36, 12.264], [5.21, 1.019, 7.906], [4.306, 10.252, 11.943], [10.374, 0.679, 24.41], [3.493, 0.494, 17.185], [4.388, 9.031, 18.676], [1.625, 3.072, 22.394], [3.378, 4.489, 22.875], [1.625, 1.827, 23.982], [8.631, 7.071, 23.985], [10.202, 5.721, 18.762], [6.877, 4.49, 22.875], [8.771, 2.884, 20.262], [4.427, 3.608, 14.015], [8.47, 8.019, 20.292], [6.656, 4.788, 16.946], [2.402, 2.386, 16.904], [1.451, 3.946, 16.006], [8.636, 8.321, 22.403], [8.854, 1.388, 18.803], [1.627, 5.6, 22.595], [10.378, 9.736, 22.888], [1.629, 8.321, 22.402], [1.664, 2.851, 20.257], [8.37, 6.582, 18.837], [10.381, 8.368, 24.364], [3.376, 8.37, 24.358], [8.626, 1.824, 23.98], [3.375, 3.122, 24.35], [6.797, 9.532, 20.506], [8.26, 3.324, 16.583], [10.376, 3.12, 24.355], [5.126, 0.351, 22.591], [10.394, 9.436, 20.805], [1.554, 1.349, 18.579], [7.062, 4.212, 20.68], [10.271, 6.967, 20.376], [5.028, 7.987, 20.267], [3.428, 5.379, 18.974], [5.128, 5.604, 22.587], [5.084, 3.983, 18.978], [6.874, 3.121, 24.346], [3.361, 6.849, 20.548], [3.375, 9.738, 22.884], [6.724, 5.396, 19.021], [3.381, 5.927, 24.403], [5.15, 0.937, 19.048], [8.629, 0.348, 22.596], [10.45, 4.24, 20.543], [10.48, 1.654, 20.61], [3.275, 4.185, 20.755], [3.376, 0.681, 24.406], [6.869, 3.138, 15.017], [1.624, 0.349, 22.597], [5.124, 3.078, 22.392], [6.876, 9.739, 22.884], [8.72, 9.454, 18.833], [6.878, 5.928, 24.402], [5.122, 6.54, 18.764], [8.632, 3.072, 22.394], [8.629, 5.601, 22.591], [10.445, 0.146, 19.227], [5.143, 2.613, 20.342], [5.125, 1.827, 23.976], [5.13, 7.074, 23.982], [10.377, 5.926, 24.408], [10.378, 4.487, 22.88], [3.296, 1.568, 20.422], [1.628, 7.072, 23.986], [6.47, 10.024, 17.38], [6.879, 8.37, 24.355], [3.327, 9.442, 20.83], [5.128, 8.326, 22.399], [6.874, 0.681, 24.404], [1.608, 7.893, 20.312], [2.12, 3.782, 18.492], [3.286, -0.034, 19.122], [8.833, 4.047, 18.473], [5.838, 6.02, 14.41], [3.946, 5.343, 16.673], [5.318, 0.979, 16.804], [7.019, 1.707, 20.431], [10.559, 10.307, 13.205], [1.64, 6.411, 18.797], [7.214, 0.314, 18.953], [1.977, 4.222, 13.286], [6.8, 1.991, 17.545], [1.564, 1.312, 15.478], [0.54, 4.463, 14.542], [6.76, 6.945, 20.619], [1.612, 9.352, 18.886], [6.644, 1.642, 13.935], [4.385, 2.748, 16.502], [10.035, 6.825, 17.034], [5.193, 4.626, 15.629], [9.389, 1.713, 16.205], [10.384, 1.026, 14.712], [8.229, 0.842, 13.995], [10.436, 2.685, 13.864], [10.725, 9.42, 15.756], [9.147, 8.128, 13.859], [10.232, 7.713, 15.419], [9.306, 4.557, 15.414]]}, "run_times": ["melt and quench of 2 cells with the learned potential PET-MAD, 64 runs (172 atoms): 3,466 to 6,627 s each on 4 vCPUs (AMD EPYC, Intel Xeon).", "r²SCAN relaxation, 128 runs (172 atoms): 137 to 808 s each on 16 vCPUs (AMD EPYC, Intel Xeon).", "HSE06 single point, 4 runs (172 atoms): 474 to 618 s each on 16 vCPUs (AMD EPYC)."]}